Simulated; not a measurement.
{"fragment": "CHCC", "formula": "C3H", "face": "Rh(211)", "about": "Part of a network of reactions for the thermal atomic layer deposition of Rh on itself. The slab was cut from the crystal at rev-vdW-DF2's lattice (a = 3.811 Å), and is 8.4 Å thick, with its lowest 50% of atoms held. It has (111) terraces three atoms wide, between (100) steps. In rev-vdW-DF2's tests of this slab with Cl, CO and an adatom, a finer k-mesh than the energies' moved an energy of adsorption by up to 0.02 eV (1.3%), a wider cell (where the site was the same) by 0.006 eV (0.4%), and more held layers by 0.03 eV (1.7%), where the percentages are of those energies' mean size. The clean slab has no moment in rev-vdW-DF2, but r²SCAN+rVV10 has a magnetic state that is 2 meV an atom lower, which isn't used.", "method": "Plane-wave PAW DFT. rev-vdW-DF2 made the structures and vibrations, from starts that learned potentials proposed, and r²SCAN+rVV10, optB88-vdW and RPBE are single points on those structures. optB88-vdW is close kin to rev-vdW-DF2, so their agreement shows little, and RPBE has no dispersion, so it binds large fragments too weakly. A star marks what is adsorbed. Each fragment is alone in its cell on a clean face, where a film that grows is crowded and rough. Energies are electronic, with no zero-point energy unless they say so. The slab is Rh72, with its lowest 36 atoms held, in a cell of 1.07 nm² by 25 Å, with a dipole correction. Its k-mesh is 2×2 shifted for structures and 3×3 for energies, which are extrapolated from a Gaussian smearing of 0.2 eV. Each energy had a search for lower electronic states. rev-vdW-DF2's also tested for a magnet, and the other methods have spin only where it found one. Free molecules and solids were relaxed in rev-vdW-DF2 too, in cells and meshes of their own, and each method has one cutoff for them and the slab. Atoms count as bonded within 1.22 times the sum of their covalent radii plus 0.1 Å, and hollows of different stacking aren't told apart. Wavenumbers are with the slab held still, so by the reduced mass the stretch of a bond to one of its atoms is too low, by up to about half where that atom is much the lighter.", "search": "The learned potential PET-MAD relaxed 112 starts, which were made by docking it at random sites. It then tried 64 changes to the lowest. Another learned potential relaxed 144 more starts. DFT relaxed 5 of the proposed structures.", "known_errors": ["Against 9 binding energies of H, O and small molecules on Ru, Rh and Ir, derived from measurements, the mean absolute error was 0.33 eV (29% of the mean size) in rev-vdW-DF2, 0.49 (43%) in r²SCAN+rVV10, 0.33 (29%) in optB88-vdW and 0.29 (25%) in RPBE. In rev-vdW-DF2, all of them were too strong. RPBE's error is mostly that of NH₃ and two alkanes, which it binds too weakly or not at all. In rev-vdW-DF2, 7 differences between them of over 0.2 eV (0.61 on average) were 25% off, and 100% had the right sign. So rev-vdW-DF2 missed our pass mark (0.2 eV and 25%, with differences under 50% off and 85% right in sign). Trends between faces are barely tested. No measured case had a halogen, a precursor or a large ligand, or was on Mo or a compound.", "A random 75 early fragments were searched again, about three times as hard and from another seed. In rev-vdW-DF2 that found a state over 0.1 eV lower (3% of a mean formation energy) in 6 of them, by at most 0.8 eV. The larger ones among them had had about 50 to 65 starts on PET-MAD, where later ones have 112."], "first_starts_that_became_something_else_on_PET-MAD": {"CCHC*": 1}, "formation_energy_eV": {"reaction": "3 CH4(g) → CHCC* + 5.5 H2(g)", "rev-vdW-DF2": 3.36, "r²SCAN+rVV10": 3.64, "optB88-vdW": 3.49, "RPBE": 4.4, "range": "1.04 eV, 28% of their mean size (0.28 eV without RPBE)", "signs": "agree"}, "in_rev-vdW-DF2": {"bonded": "C to 3 Rh; C to 2 Rh (×2)", "bonds_to_the_slab_Å": {"C1–Rh(s)": [1.98, 2.04, 2.04], "C2–Rh(s)": [2.2, 2.2], "C3–Rh(s)": [2.08, 2.08]}, "own_bonds_Å": {"C1–C2": 1.37, "C2–C3": 1.35, "C3–H4": 1.09}, "bader_charge_e": -0.55, "bader_charges_e": {"C1": -0.24, "C2": -0.3, "C3": -0.14, "H4": 0.12}, "work_function_eV": {"clean": 5.15, "with_it": 4.92}, "d_band_centre_of_the_bonded_atoms_when_clean_eV": -1.76, "largest_move_of_a_slab_atom_Å": 0.15, "wavenumbers_cm-1": "263 273 311 334 410 414 491 649 839 1038 1608 3115", "poses_and_their_eV_above_it_on_the_structures_mesh": [["C to 3 Rh; C to 2 Rh (×2)", 0.0], ["C to 4 Rh; C to 2 Rh (×2)", 0.0], ["C to 3 Rh; C to 2 Rh (×2)", 0.05], ["C to 3 Rh; C to 2 Rh (×2)", 0.16], ["C to 3 Rh; C to 1 Rh (×2)", 0.47]], "structure_Å": "C1 0.00 0.00 0.09; C2 -0.69 -0.85 0.91; C3 -1.40 -1.71 1.66; H4 -1.56 -1.91 2.72; Rh(s) 0.85 -1.15 -1.37; Rh(s) -1.30 0.60 -1.37; Rh(s) 1.18 1.45 -0.57; Rh(s) -2.72 -1.19 0.14; Rh(s) -0.62 -2.91 0.14"}, "run_times": ["a search for a fragment's poses with the learned potential PET-MAD (76 atoms): 311 s on 16 vCPUs (AMD EPYC).", "relaxations with a learned potential, and not DFT (76 atoms): 12 s on one shared H100.", "rev-vdW-DF2 relaxation of a slab, 6 runs (72 to 76 atoms): 34 to 256 s each on 16 vCPUs (AMD EPYC, Intel Xeon).", "rev-vdW-DF2 single point on a slab, with a search for lower electronic states, 4 runs (72 to 76 atoms): 25 to 753 s each on 16 vCPUs (AMD EPYC, Intel Xeon).", "r²SCAN+rVV10 single point on a slab, with a search for lower electronic states, 2 runs (72 to 76 atoms): 122 to 191 s each on 16 vCPUs (AMD EPYC).", "optB88-vdW single point on a slab, with a search for lower electronic states, 2 runs (72 to 76 atoms): 38 to 105 s each on 16 vCPUs (AMD EPYC, Intel Xeon).", "RPBE single point on a slab, with a search for lower electronic states, 2 runs (72 to 76 atoms): 29 to 110 s each on 16 vCPUs (AMD EPYC, Intel Xeon).", "rev-vdW-DF2 force constants of an adsorbate by finite differences in the DFT code (76 atoms): 490 s on 16 vCPUs (AMD EPYC)."]}